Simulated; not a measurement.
{"formula": "YNi4Ge", "space_group": "Cmmm", "property": "relaxed structure and formation energy", "method": {"name": "r²SCAN", "program": "dft", "known_error": "On alloys and other crystals with few anions or none in our tests, it missed measured formation enthalpies by 0.05 eV per atom and volumes by 1.5% on average. Its competing phases and elements may have used any of our builds. Put on one zero, their energies agreed within 0.13 meV per atom in nine of ten, but about one magnetic run in fifty ended in another state."}, "notes": ["A learned potential took the relaxation's first steps, and DFT finished it. No distortion of lower symmetry was looked for, except any that an order of spins or orbitals brings, so the crystal may be unstable against one.", "The hull is built from a list of measured and predicted phases of these elements, in the same method. Most of those were relaxed by a learned potential and then loosely by DFT, which in a few left the potential's cell as it was.", "In our tests the cohesive energies of 22 transition metals missed by 0.4 eV per atom on average, and a compound carries its elements' errors in proportion.", "The states at the Fermi level are averaged over about 0.1 eV.", "A label such as Ni1 counts that element's sites, in the structure's order.", "The formation energy is relative to hcp Y (ferromagnetic in r²SCAN, unlike the real metal; the moments lower that metal by about 40 meV per Y atom), ferromagnetic fcc Ni and diamond Ge.", "Our list of phases has no other structure of this formula, so none was compared."], "structure": {"cell": {"a": 5.004, "b": 8.291, "c": 3.969}, "sites": [["Y", "2a", 0, 0, 0], ["Ni", "4f", 0.25, 0.25, 0.5], ["Ni", "4i", 0, 0.3345, 0], ["Ge", "2c", 0.5, 0, 0.5]], "relaxed_in": "r²SCAN", "before_relaxation": {"source": "a calculated one from the Open Quantum Materials Database", "space_group": "Cmmm", "cell": {"a": 5.062, "b": 8.363, "c": 4.014}, "sites": [["Y", "2a", 0, 0, 0], ["Ni", "4f", 0.25, 0.25, 0.5], ["Ni", "4i", 0, 0.3364, 0], ["Ge", "2c", 0.5, 0, 0.5]]}}, "values": {"formation_energy_eV_per_atom": -0.48, "energy_above_hull_meV_per_atom": 0, "cohesive_energy_eV_per_atom": 4.91, "band_gap_eV": 0.0, "states_at_fermi_level_per_eV_per_atom": 0.65, "unenhanced_sommerfeld_coefficient_mJ_per_K2_per_mol_of_atoms": 1.53, "density_g_per_cm3": 7.99, "volume_Å3_per_atom": 13.72, "magnetic_order": "none", "dimensions_of_bonding": 3, "is_polar": false, "nearest_neighbours_Å": {"Ni–Ge": 2.41, "Y–Ni": 2.77}, "neighbours": {"Y": "14 Ni (2 at 2.77, 4 at 2.85 and 8 at 3.13 Å) and 4 Ge at 3.19 Å", "Ni1": "2 Ge at 2.42 Å, 6 Ni (4 at 2.45 and 2 at 2.50 Å) and 4 Y at 3.13 Å", "Ni2": "2 Ge at 2.41 Å, 7 Ni (4 at 2.45, 1 at 2.74 and 2 at 2.87 Å) and 3 Y (1 at 2.77 and 2 at 2.85 Å)", "Ge": "8 Ni (4 at 2.41 and 4 at 2.42 Å) and 4 Y at 3.19 Å [icosahedron]"}, "shortest_distances_of_other_pairs_Å": {"Y–Y": 3.97, "Ge–Ge": 3.97}, "lowest_mixture_of_other_formulas": [{"formula": "YNi5", "space_group": "P6/mmm", "share_of_atoms": 0.5, "formation_energy_eV_per_atom": -0.292, "structure_is_from": "the Materials Project"}, {"formula": "YNi3Ge2", "space_group": "C2/m", "share_of_atoms": 0.5, "formation_energy_eV_per_atom": -0.621, "structure_is_from": "Alexandria"}], "energy_above_that_mixture_meV_per_atom": -23}, "notes_on_the_results": {"notes": ["The relaxed crystal is itself among the listed phases, one built by analogy with a form of YNi₄Si.", "No lower state came from starting with parallel or opposed spins."]}, "run_times": {"relaxation_and_ground_state": ["The learned potential PET-OMat, first guess at the structure, which DFT may not use (6 atoms): 11 s on 4 vCPUs (Intel Xeon).", "r²SCAN single point, 10 runs: from 7 s (6 atoms, 360 k-points, light settings) to 36 s (12 atoms, 180 k-points, spin-polarised, light settings) on 4 vCPUs (AMD EPYC), summing to 3.1 min.", "r²SCAN single point (12 atoms, 180 k-points, spin-polarised, light settings): 11 s on 16 vCPUs (AMD EPYC).", "r²SCAN relaxation (6 atoms, 504 k-points, 6 steps): 16 s on 4 vCPUs (AMD EPYC).", "r²SCAN relaxation (6 atoms, 1,100 k-points, 5 steps): 12 s on 16 vCPUs (AMD EPYC).", "r²SCAN single point with band energies (6 atoms, 576 k-points, bands at 428 k-points): 7 s on 16 vCPUs (AMD EPYC).", "Together these used 22 vCPU-minutes."]}}